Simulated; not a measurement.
{"formula": "ErSnGe", "space_group": "Cmcm", "property": "orbital make-up of the electronic states", "method": {"name": "r²SCAN, with Löwdin's projections of the states", "program": "our DFT code", "known_error": "In our tests on 61 crystals, our DFT code and VASP agreed within 0.05 eV on a centre and 1 point on a share nine times in ten, but another choice of orbitals often changes a share by 10 to 60% of itself, and typically moves a centre by 0.1 eV, or by 0.3 for an early metal's d and 0.7 for a metal's p."}, "notes": ["Our DFT code projects the states on free atoms' orbitals, made orthogonal by Löwdin's method, and our own script averages over energy, so counts and shares are approximate.", "A shell's centre is the mean energy of the middle 80% of its filled states, over all its element's atoms, and its marks are the means around their 10% and 90% points. Its count includes its share of the bonds, so a formally empty shell has one too.", "Energies are from the Fermi level, and states are counted down to −17 eV. A shell may have gaps between its marks, so its centre is a mean and needn't be a level. Weight in a distant band can pull a mark far out, and the centre too.", "Densities of states are of both spins, and are converged to about 5%, except beside narrow peaks and in dips. Those at the Fermi level are averaged over about 0.1 eV, so beside a steep edge they take in its tail.", "The rest of the states lies in shells that aren't named, such as most elements' outer s, or in no orbital, as between the atoms. Most metals' empty p shells aren't projected on, so their neighbours' counts and shares take in part of that weight.", "The d shell of Er is wide enough to take in part of the neighbours' states, so its weight in the filled states and at the Fermi level can be too high.", "These states are calculated without spin–orbit coupling, which would split Sn 5p.", "The remaining notes are on the crystal's structure and ground state.", "Er is calculated as trivalent, with its 4f electrons held in the core, so their moment and levels are left out. Its PAW file is pslibrary's, regenerated with an added f projector that was set by agreement with VASP.", "The ground state's values with spin–orbit coupling are our DFT code's without it, plus the changes that VASP finds in r²SCAN, since our DFT code can't add it with our PAW files that hold 4f electrons in the core."], "values": {"filled_shells": {"Er 5d": {"electrons_per_atom": 2.2, "centre_eV": -2.39, "lower_mark_eV": -7.9, "upper_mark_eV": -0.4}, "Sn 5s": {"electrons_per_atom": 1.4, "centre_eV": -7.28, "lower_mark_eV": -10.1, "upper_mark_eV": -2.8}, "Sn 5p": {"electrons_per_atom": 2.6, "centre_eV": -2.87, "lower_mark_eV": -7.9, "upper_mark_eV": -0.6}, "Ge 4s": {"electrons_per_atom": 1.4, "centre_eV": -8.36, "lower_mark_eV": -10.8, "upper_mark_eV": -3.9}, "Ge 4p": {"electrons_per_atom": 2.8, "centre_eV": -2.73, "lower_mark_eV": -6.7, "upper_mark_eV": -1.0}}, "states_at_the_fermi_level_per_eV_per_atom": 0.39, "mean_states_per_eV_per_atom_in_ranges_from_the_fermi_level": {"−1.5 to 0 eV": 0.55, "−0.3 to 0 eV": 0.41, "0 to 0.3 eV": 0.35, "0 to 1.5 eV": 0.3}, "shares_at_the_fermi_level_percent": {"Er 5d": 42, "Sn 5p": 31, "Ge 4p": 19, "Sn 5s": 3, "Ge 4s": 2, "the rest": 3}, "states_at_the_fermi_level_per_eV_per_atom_of_its_element": {"Er 5d": 0.49, "Sn 5s": 0.035, "Sn 5p": 0.37, "Ge 4s": 0.026, "Ge 4p": 0.22}}, "structure": {"cell": {"a": 4.226, "b": 16.315, "c": 4.017}, "sites": [["Er", "4c", 0, 0.095, 0.25], ["Sn", "4c", 0, 0.7443, 0.25], ["Ge", "4c", 0, 0.4481, 0.25]], "relaxed_in": "r²SCAN", "starting_structure": "a calculated one from the Materials Project"}, "ground_state": {"method": "r²SCAN", "program": "our DFT code", "energy_above_hull_meV_per_atom": 0, "magnetic_order_without_4f_moments": "none"}, "notes_on_the_results": {"notes": ["Within 1.5 eV of the Fermi level the density of states, per eV and atom and averaged over about 0.1 eV, is highest (0.65) at −1.25 eV. Within 1.5 eV of the Fermi level it is lowest (0.21) at +1.15 eV."]}, "run_times": {"this_property": ["Our DFT code, r²SCAN single point with density of states (6 atoms, 9×9×9 k-mesh, 16×16×16 k-mesh for the density of states): 28 s on 16 vCPUs (AMD EPYC)."]}}